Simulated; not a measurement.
{"material": "amorphous SiO₂/largely crystalline HfO₂ with an oxide layer of 50% Mo and 50% Tm", "family": "dipole layers between amorphous silica and largely crystalline hafnia", "design": {"dopant": "Mo", "codopant": "Tm", "share": 50}, "added_cations_1e14_per_cm2": {"Mo": 3.63, "Tm": 3.63}, "method": "Learned potentials made this structure. NEP89 quenched the two films, and PET-MAD relaxed them, and then, with every mass set to 25 u, melted the middle of the stack at 5000 K, held it at 3200 K for 4.5 ps, cooled it to 1400 K in 9 ps and then to 100 K, and relaxed it. r²SCAN in our DFT code at 500 eV (PAW, Γ point, dipole correction) then relaxed it for up to 12 steps, towards 0.12 eV/Å. Atoms tagged 0 stayed where the potentials put them, and those tagged 2 moved as one body. The undoped stacks' and crystalline oxides' values were calculated beforehand in our DFT code, with the same PAW files. A threshold shift is the vacuum step of a blank, which is the same stack with a layer of HfO₂, less this stack's. The learned potential is poor for open 4f shells, so it melted Lu in place of Tm, and only the DFT relaxation tells the two apart. There Tm is trivalent, with its 4f electrons held in the core, so their levels are left out of the gap.", "check_against_measurements": "This method missed its check: for six elements, differences between mean shifts were 0.32 V off, where 0.25 was allowed and predicting no change gives 0.44. That supports a large change's direction, and not its size. The other quantities are unchecked. No measured shift was compared for Mo. No measured shift was compared for Tm.", "limits": "There is no silicon channel, gate metal or fixed charge, and the layer was put at the interface by hand. The potentials have no explicit long-range electrostatics. PET-MAD's energies favour large dipoles more than r²SCAN's do, so it probably exaggerates differences between layers. The slab's free faces can set its gap. The melt's height is fixed by an assumed volume for each oxide, which the added thickness mostly repeats.", "note": "This is one small glass. Its step scatters from glass to glass by 0.6 to 1.2 V, depending on the layer, so only the mean of many is a prediction. A state's shares are as our DFT code divides it among the atoms, and another division would give other shares.", "caution": "Some of these results are doubtful; see the notes after them.", "zero_of_the_shifts": "The blank only adds HfO₂ to HfO₂, which should shift nothing, yet its vacuum step lies 0.26 ± 0.05 V from that of the stack with no layer, for an unknown cause. So the zero of these shifts is unsure by about that much, and those from the blank were mostly more negative than the measured ones. This layer's mean shift is negative from the blank and positive from the stack with no layer, so the calculation doesn't show which way it moves a threshold.", "threshold_shift_of_all_cells_V": {"mean": -0.023, "standard_error": 0.073, "cells": 126, "mean_from_the_stack_with_no_layer": 0.239}, "r2SCAN": {"vacuum_step_hafnia_less_silica_eV": -0.813, "slab_gap_eV": 2.608, "highest_filled_state_shares": {"O": 0.96, "Si": 0.0, "Hf": 0.04, "Mo": 0.0, "Tm": 0.0}, "lowest_empty_state_shares": {"O": 0.39, "Si": 0.01, "Hf": 0.0, "Mo": 0.58, "Tm": 0.01}, "threshold_shift_V": -0.482, "largest_force_left_eV_per_angstrom": 0.209, "dopants": {"Mo": {"effective_coordination_number": 3.86, "oxygen_bond_angstrom": 1.785, "share_of_its_oxygens_on_Si": 0.19, "share_of_its_oxygens_on_Hf": 0.31}, "Tm": {"effective_coordination_number": 4.49, "oxygen_bond_angstrom": 2.157, "share_of_its_oxygens_on_Si": 0.41, "share_of_its_oxygens_on_Hf": 0.29}}, "Si_O_Si_bridges": 42, "oxygens_on_one_Si": 12, "O_O_bonds": 0}, "structure_from_the_learned_potentials": {"cell_angstrom": [10.5, 10.5, 30.0], "elements": "O O Si O O O O Si O O O Si O O O Si O Si Si O O O O O O O Si O Si Si O O O Si O O Si O Si O Si O O O O Si O O Si O Si O O O O Si O O Si O O Si Si O O Si Si O Si Si O O O O Hf O O O O O O O O O Hf Hf O Hf Hf O O Hf O Hf O O O Hf O Hf Hf O O O O O O Hf Hf O O O Hf Hf O O Hf O Hf O O Hf O O O Hf O O O O Hf Hf O Hf O O O Hf O O O O Hf Hf O Mo O O O Tm O O O O O O Mo O O Tm O O O O Tm Mo Tm O O Mo", "tags": "10001001100001100100101100100110101011111001100111110011100001001111001122121112221222121112211211212121222122111212121122221221111222112111212111111111111111111111111111", "positions_angstrom": [[6.444, 9.223, 9.982], [10.329, 9.98, 5.479], [3.38, 1.358, 6.182], [6.757, 5.049, 8.376], [0.634, 9.028, 10.001], [6.169, 8.656, 5.679], [4.841, 9.188, 7.861], [3.044, 0.529, 14.282], [5.068, 2.597, 12.118], [3.032, 5.545, 5.254], [8.821, 7.913, 5.555], [7.364, 7.682, 6.222], [7.902, 3.769, 6.407], [7.929, 7.312, 10.389], [3.09, 2.193, 10.435], [0.332, 0.782, 6.298], [10.494, 8.426, 7.587], [4.121, 2.104, 9.208], [10.331, 9.633, 8.677], [9.469, 2.91, 8.403], [8.961, 4.904, 10.365], [4.723, 3.605, 9.003], [4.454, 6.244, 9.622], [5.151, 0.868, 9.538], [10.488, 4.592, 6.699], [1.016, 7.548, 5.288], [9.95, 3.806, 9.682], [3.54, 8.05, 5.916], [9.413, 3.357, 6.843], [3.982, 7.442, 10.728], [8.767, 9.31, 13.099], [0.295, 0.471, 7.901], [10.183, 2.728, 10.848], [10.304, 8.426, 5.957], [2.438, 7.292, 11.223], [1.853, 0.997, 5.862], [0.984, 8.116, 11.363], [5.06, 7.453, 11.893], [5.522, 1.45, 15.509], [6.396, 1.493, 14.14], [3.413, 2.546, 12.014], [9.912, 2.078, 5.975], [6.963, 6.157, 5.919], [6.428, 4.068, 13.867], [0.788, 4.619, 9.177], [3.625, 4.202, 6.02], [1.872, 6.428, 7.42], [0.912, 9.25, 12.587], [7.7, 8.47, 9.27], [3.887, 8.976, 10.135], [5.506, 4.973, 9.469], [2.929, 1.203, 12.825], [3.558, 1.579, 7.789], [3.666, 2.724, 5.331], [7.827, 2.507, 12.201], [5.032, 9.773, 9.35], [3.866, 9.646, 14.447], [4.324, 0.111, 5.715], [2.386, 6.914, 5.936], [5.187, 4.408, 6.388], [7.48, 7.823, 7.822], [7.816, 5.794, 11.078], [4.714, 9.126, 6.26], [2.556, 3.998, 7.244], [10.077, 1.231, 12.836], [9.448, 2.677, 12.313], [6.416, 2.729, 13.033], [8.906, 6.535, 15.352], [6.7, 4.818, 6.765], [1.29, 4.928, 7.655], [7.732, 6.292, 12.629], [8.785, 9.662, 9.16], [6.425, 5.71, 24.682], [1.175, 8.464, 22.921], [1.389, 9.861, 16.828], [1.167, 5.736, 22.73], [1.021, 3.159, 16.408], [2.459, 0.977, 17.339], [8.406, 1.825, 18.664], [4.679, 8.466, 22.909], [4.678, 0.49, 22.724], [6.426, 0.46, 24.677], [5.886, 8.032, 17.495], [2.923, 5.711, 24.675], [9.928, 9.584, 23.219], [8.174, 1.746, 24.314], [2.994, 4.562, 21.132], [8.174, 6.995, 24.311], [1.163, 0.602, 20.539], [1.321, 9.454, 19.082], [8.503, 4.587, 19.021], [4.675, 1.748, 24.308], [4.674, 3.214, 22.919], [3.175, 8.592, 19.305], [6.452, 4.973, 21.073], [9.925, 8.148, 24.746], [2.637, 6.705, 19.701], [7.976, 0.79, 20.562], [6.423, 8.151, 24.733], [4.609, 5.642, 20.57], [4.675, 7.0, 24.303], [4.898, 7.58, 20.252], [6.423, 2.901, 24.743], [10.291, 6.898, 20.315], [1.171, 3.211, 22.918], [9.922, 5.706, 24.682], [8.181, 8.46, 22.921], [6.327, 8.633, 19.321], [9.92, 4.33, 23.211], [9.922, 2.899, 24.739], [7.946, 7.444, 19.596], [1.09, 4.112, 19.009], [8.33, 5.721, 20.543], [2.922, 4.332, 23.211], [9.885, 9.721, 20.91], [2.928, 8.15, 24.732], [9.75, 8.561, 19.268], [9.928, 0.458, 24.69], [9.772, 3.114, 19.437], [0.436, 8.59, 15.222], [2.923, 2.9, 24.738], [2.928, 9.583, 23.207], [8.181, 0.485, 22.733], [4.676, 5.735, 22.726], [7.942, 9.877, 18.981], [1.173, 1.747, 24.31], [2.93, 0.459, 24.675], [6.466, 9.808, 21.111], [5.88, 2.58, 16.617], [4.709, 10.005, 19.102], [4.618, 0.793, 20.665], [6.425, 4.332, 23.213], [8.172, 3.207, 22.919], [1.172, 6.997, 24.31], [9.801, 1.774, 20.95], [9.954, 4.457, 21.117], [8.172, 5.735, 22.729], [1.254, 5.498, 20.5], [2.87, 1.689, 20.358], [2.904, 9.699, 21.068], [1.171, 0.488, 22.729], [0.643, 1.652, 18.826], [6.432, 9.583, 23.208], [4.999, 8.79, 15.905], [2.636, 3.877, 12.437], [10.154, 10.17, 13.73], [0.121, 6.85, 11.854], [3.531, 3.502, 17.566], [9.374, 0.287, 15.221], [8.257, 0.427, 17.13], [6.289, 1.841, 20.542], [1.139, 5.852, 14.945], [1.543, 0.294, 14.906], [3.951, 1.582, 15.174], [0.197, 7.059, 17.556], [4.756, 5.406, 15.828], [0.035, 6.931, 15.807], [7.092, 4.906, 16.73], [3.057, 8.708, 17.134], [1.05, 5.184, 12.867], [6.051, 0.042, 16.219], [9.941, 3.918, 13.168], [9.948, 9.66, 17.481], [6.406, 5.004, 10.821], [6.93, 5.832, 14.7], [1.963, 2.711, 17.735], [6.822, 8.234, 12.518], [6.164, 7.886, 14.548], [5.17, 5.099, 18.689], [5.459, 4.412, 17.061]]}, "structure_after_r2SCAN": {"cell_angstrom": [10.5, 10.5, 30.0], "elements": "O O Si O O O O Si O O O Si O O O Si O Si Si O O O O O O O Si O Si Si O O O Si O O Si O Si O Si O O O O Si O O Si O Si O O O O Si O O Si O O Si Si O O Si Si O Si Si O O O O Hf O O O O O O O O O Hf Hf O Hf Hf O O Hf O Hf O O O Hf O Hf Hf O O O O O O Hf Hf O O O Hf Hf O O Hf O Hf O O Hf O O O Hf O O O O Hf Hf O Hf O O O Hf O O O O Hf Hf O Mo O O O Tm O O O O O O Mo O O Tm O O O O Tm Mo Tm O O Mo", "tags": "10001001100001100100101100100110101011111001100111110011100001001111001122121112221222121112211211212121222122111212121122221221111222112111212111111111111111111111111111", "positions_angstrom": [[6.454, 9.201, 9.968], [10.329, 9.98, 5.479], [3.38, 1.358, 6.182], [6.757, 5.049, 8.376], [0.678, 9.037, 9.965], [6.169, 8.656, 5.679], [4.841, 9.188, 7.861], [3.24, 0.386, 14.203], [5.133, 2.465, 11.984], [3.032, 5.545, 5.254], [8.821, 7.913, 5.555], [7.364, 7.682, 6.222], [7.902, 3.769, 6.407], [7.937, 7.265, 10.35], [3.091, 2.116, 10.391], [0.332, 0.782, 6.298], [10.494, 8.426, 7.587], [4.148, 2.091, 9.193], [10.331, 9.633, 8.677], [9.469, 2.91, 8.403], [8.982, 4.841, 10.361], [4.723, 3.605, 9.003], [4.482, 6.249, 9.551], [5.199, 0.865, 9.498], [10.488, 4.592, 6.699], [1.016, 7.548, 5.288], [9.988, 3.776, 9.67], [3.54, 8.05, 5.916], [9.413, 3.357, 6.843], [4.013, 7.423, 10.67], [8.92, 9.162, 13.182], [0.295, 0.471, 7.901], [10.34, 2.713, 10.814], [10.304, 8.426, 5.957], [2.464, 7.219, 11.113], [1.853, 0.997, 5.862], [1.037, 8.07, 11.276], [5.097, 7.398, 11.821], [5.822, 1.076, 15.265], [6.558, 1.129, 13.808], [3.472, 2.444, 11.961], [9.912, 2.078, 5.975], [6.963, 6.157, 5.919], [6.668, 3.764, 13.693], [0.806, 4.622, 9.178], [3.625, 4.202, 6.02], [1.872, 6.428, 7.42], [1.073, 9.178, 12.52], [7.71, 8.452, 9.272], [3.906, 8.983, 10.14], [5.512, 4.966, 9.458], [3.011, 1.112, 12.781], [3.558, 1.579, 7.789], [3.666, 2.724, 5.331], [7.914, 2.272, 11.918], [5.051, 9.769, 9.346], [4.043, 9.481, 14.242], [4.324, 0.111, 5.715], [2.386, 6.914, 5.936], [5.187, 4.408, 6.388], [7.48, 7.823, 7.822], [7.832, 5.75, 11.036], [4.714, 9.126, 6.26], [2.556, 3.998, 7.244], [10.142, 1.082, 12.747], [9.502, 2.516, 12.218], [6.537, 2.468, 12.817], [8.94, 6.613, 15.201], [6.7, 4.818, 6.765], [1.29, 4.928, 7.655], [7.789, 6.226, 12.58], [8.796, 9.644, 9.182], [6.723, 5.064, 24.379], [1.472, 7.818, 22.619], [1.528, 9.703, 16.779], [1.464, 5.091, 22.427], [2.098, 2.773, 16.33], [3.119, 0.426, 17.26], [8.676, 1.199, 18.487], [4.976, 7.82, 22.607], [4.975, -0.155, 22.422], [6.723, -0.186, 24.375], [5.972, 7.543, 17.217], [3.22, 5.066, 24.373], [10.225, 8.938, 22.916], [8.471, 1.101, 24.012], [3.298, 3.964, 20.838], [8.471, 6.35, 24.009], [1.427, -0.052, 20.245], [1.537, 8.848, 18.859], [8.855, 3.898, 18.698], [4.972, 1.103, 24.006], [4.971, 2.569, 22.616], [3.402, 7.98, 18.983], [6.745, 4.288, 20.793], [10.222, 7.503, 24.444], [2.87, 6.085, 19.337], [8.258, 0.14, 20.297], [6.72, 7.506, 24.431], [4.92, 5.022, 20.284], [4.972, 6.355, 24.0], [5.099, 6.977, 20.029], [6.72, 2.255, 24.44], [10.523, 6.246, 20.047], [1.468, 2.566, 22.616], [10.22, 5.061, 24.379], [8.478, 7.815, 22.618], [6.554, 7.958, 19.055], [10.218, 3.685, 22.909], [10.219, 2.253, 24.436], [8.178, 6.76, 19.27], [1.499, 3.388, 18.846], [8.622, 5.036, 20.216], [3.219, 3.686, 22.909], [10.122, 9.08, 20.641], [3.226, 7.505, 24.43], [9.948, 7.918, 18.984], [10.226, -0.187, 24.388], [10.15, 2.445, 19.095], [0.671, 8.418, 15.068], [3.22, 2.254, 24.436], [3.225, 8.938, 22.905], [8.478, -0.161, 22.431], [4.974, 5.09, 22.423], [8.124, 9.244, 18.731], [1.471, 1.102, 24.008], [3.227, -0.186, 24.373], [6.724, 9.163, 20.825], [6.437, 2.08, 16.381], [4.969, 9.385, 18.824], [4.888, 0.164, 20.364], [6.722, 3.687, 22.91], [8.469, 2.562, 22.616], [1.469, 6.352, 24.008], [10.193, 1.121, 20.607], [10.255, 3.787, 20.801], [8.47, 5.09, 22.427], [1.539, 4.896, 20.239], [3.108, 1.083, 19.99], [3.182, 9.092, 20.766], [1.468, -0.157, 22.427], [0.968, 0.906, 18.281], [6.729, 8.938, 22.905], [4.998, 8.481, 15.76], [2.711, 3.785, 12.376], [10.337, 10.04, 13.682], [0.122, 6.835, 11.727], [4.337, 2.831, 17.914], [9.716, 0.192, 15.239], [8.367, -0.095, 16.922], [6.563, 1.186, 20.273], [1.082, 5.651, 14.669], [1.773, 0.158, 14.894], [4.257, 1.387, 15.043], [0.32, 6.586, 17.354], [5.089, 4.77, 15.746], [0.122, 6.787, 15.614], [7.56, 4.484, 16.439], [3.136, 8.304, 16.867], [1.015, 5.027, 12.601], [6.249, -0.387, 15.916], [9.901, 3.764, 13.113], [10.095, 9.129, 17.287], [6.415, 4.969, 10.802], [7.068, 5.556, 14.576], [2.704, 2.14, 17.759], [6.829, 8.169, 12.554], [6.11, 7.516, 14.423], [5.766, 4.836, 18.439], [5.993, 3.907, 16.928]]}, "notes_on_the_results": {"known_limit": "Where our DFT code holds a lanthanide's 4f shell in the core, it uses pslibrary's PAW files with an added f projector. That projector was set by agreement with VASP, so a repeat in VASP isn't wholly independent. "}, "run_times": ["melt and quench of 2 cells with the learned potential PET-MAD, 64 runs (170 atoms): 2,460 to 6,256 s each on 4 vCPUs (AMD EPYC, Intel Xeon).", "r²SCAN relaxation in our DFT code, 127 runs (170 atoms): 142 to 1,276 s each on 16 vCPUs (AMD EPYC, Intel Xeon).", "HSE06 single point in our DFT code, 4 runs (170 atoms): 620 to 1,234 s each on 16 vCPUs (AMD EPYC, Intel Xeon)."]}